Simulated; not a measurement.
{"series": "Exchange of hydroxide, oxide or water for C₃H₄O₄, to give Ta(V) with 1 × malonate, at a net charge of q", "what_changes": "the net charge q, by protons", "about": "These values are gathered from the members' own records, and the series may have further members that aren't given here. A pair of members is compared in the methods that have both. The methods disagree on it if two put it in opposite orders, each by more than any stated margin, and it's otherwise too close to tell if one is within that margin. Signs are counted likewise. A percentage is null where the mean size is within the margin. Agreement between methods doesn't show that they're right.", "quantities": [{"quantity": "log₁₀ K of exchange, with 12 outer waters", "methods_and_checks": ["Single points in def2-TZVPD and SMD water, with any CCSD(T) in a local approximation (DLPNO) and near its basis limit, on B3LYP-D4's structures and vibrations of the lowest forms that a learned potential proposed, at 25 °C. Any CCSD(T) has ωB97M-V's outer waters. All methods share their arrangements, which scatter by about 6 kJ/mol a solute, so small differences between members may be chance. We found too few measured constants of this sort to check it. As a rough guide, this is the check of our binding constants. Against 553 binding constants that were measured, or follow from measured constants, ωB97M-V's values with 12 outer waters were 2.5 powers of ten off on average (50% of their mean size), with a mean error of +1.8.", "The local approximation can err more for a metal's oxo ions than for other species. On seven such reactions it was within 0.04 eV of canonical CCSD(T) for four, and off by 1.0, 2.2 and 2.3 powers of ten for the rest, the last being for HMnO₄'s pKa with no outer waters, which it puts at −2.0 against the canonical −4.3 (about 50% off)."], "members": [{"member": "q = 0", "note": "[TaO(OH)₃(H₂O)₂] + C₃H₄O₄ ⇌ [Ta(C₃H₂O₄)(OH)₃(H₂O)] + 2 H₂O.", "ωB97M-V": 5.0, "PBE0-D3(BJ)": 5.9, "r²SCAN-D4": 4.9}, {"member": "q = −1", "note": "[TaO(OH)₄(H₂O)]⁻ + C₃H₄O₄ ⇌ [TaO(C₃H₂O₄)(OH)₂(H₂O)]⁻ + 2 H₂O.", "ωB97M-V": 10.0, "PBE0-D3(BJ)": 11.0, "r²SCAN-D4": 9.4, "CCSD(T)": 10.8}]}, {"quantity": "log₁₀ K of exchange, with no outer waters", "methods_and_checks": ["Single points in def2-TZVPD and SMD water, with any CCSD(T) in a local approximation (DLPNO) and near its basis limit, on B3LYP-D4's structures and vibrations of the lowest forms that a learned potential proposed, at 25 °C. Each species' form was chosen by ωB97M-V, allowing for outer waters, and so needn't be its lowest without them, or in another method. We found too few measured constants of this sort to check it. As a rough guide, this is the check of our binding constants. Against 553 binding constants that were measured, or follow from measured constants, ωB97M-V's values with no outer waters were 9.3 powers of ten off on average (185% of their mean size), with a mean error of +9.3.", "The local approximation can err more for a metal's oxo ions than for other species. On seven such reactions it was within 0.04 eV of canonical CCSD(T) for four, and off by 1.0, 2.2 and 2.3 powers of ten for the rest, the last being for HMnO₄'s pKa with no outer waters, which it puts at −2.0 against the canonical −4.3 (about 50% off)."], "members": [{"member": "q = 0", "note": "[TaO(OH)₃(H₂O)₂] + C₃H₄O₄ ⇌ [Ta(C₃H₂O₄)(OH)₃(H₂O)] + 2 H₂O.", "ωB97M-V": 8.9, "PBE0-D3(BJ)": 9.4, "r²SCAN-D4": 9.1, "LC-ωPBE-D3(BJ)": 10.1}, {"member": "q = −1", "note": "[TaO(OH)₄(H₂O)]⁻ + C₃H₄O₄ ⇌ [TaO(C₃H₂O₄)(OH)₂(H₂O)]⁻ + 2 H₂O.", "ωB97M-V": 12.4, "PBE0-D3(BJ)": 13.1, "r²SCAN-D4": 12.4, "LC-ωPBE-D3(BJ)": 13.2, "CCSD(T)": 13.1}]}, {"quantity": "the product's shortest bond from the centre to that ligand, in Å", "methods_and_checks": ["B3LYP-D4 in C-PCM water, with no outer waters. Each species' form was chosen by ωB97M-V, allowing for outer waters, and so needn't be its lowest without them, or in another method."], "members": [{"member": "q = 0", "note": "In [Ta(C₃H₂O₄)(OH)₃(H₂O)].", "B3LYP-D4": 2.039}, {"member": "q = −1", "note": "In [TaO(C₃H₂O₄)(OH)₂(H₂O)]⁻.", "B3LYP-D4": 2.101}]}]}